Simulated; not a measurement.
{"formula": "TmZn", "space_group": "Pm-3m", "property": "relaxed structure and ground state", "method": {"name": "optB88-vdW", "program": "VASP 6.6.1", "in_general": "The crystal is relaxed with density functional theory in VASP, a plane-wave PAW code, using optB88-vdW, a nonlocal van der Waals functional, with spin. DFT starts from a learned potential's guess (PET-MAD or PET-OMat) where that lies near the starting structure, and from the starting structure too where the guess goes far. A few collinear magnetic orders are tried wherever a moment survives, and the relaxation keeps the starting symmetry unless such an order lowers it. All this is at 0 K, for perfectly ordered crystals, without zero-point energy, spin–orbit coupling or a Hubbard U. VASP gives the energies, forces and stresses, and our own optimiser moves the atoms and the cell, with the stress corrected for the finite cutoff.", "caveats": ["Holding 4f in the core can leave false steps in formation energy against La and Lu, which keep it in the valence. We haven't measured them in optB88-vdW. A frozen 4f shell overstates the lanthanides' contraction. In our r²SCAN tests against measured cells, insulators' volumes were typically 2% too large with Pr or Nd and 1 to 2% too small with Dy to Tm, against 0.5% too large with Y, La or Lu.", "Our PAW files hold the 4f electrons of Tm in the core, as those of a trivalent ion, so its 4f moments and levels are left out unless a method treats that shell by name."]}, "notes": ["Tm is calculated as trivalent, with its 4f electrons held in the core, so their moment and levels are left out.", "Holding 4f in the core can leave false steps in formation energy against La and Lu, which keep it in the valence. We haven't measured them in optB88-vdW. A frozen 4f shell overstates the lanthanides' contraction. In our r²SCAN tests against measured cells, insulators' volumes were typically 2% too large with Pr or Nd and 1 to 2% too small with Dy to Tm, against 0.5% too large with Y, La or Lu."], "values": {"volume_Å3_per_atom": 21.43, "density_g_per_cm3": 9.08, "formation_energy_eV_per_atom": -0.383, "band_gap_eV": 0.0, "magnetic_order_without_4f_moments": "none"}, "structure": {"cell": {"a": 3.5}, "sites": [["Tm", "1a", 0, 0, 0], ["Zn", "1b", 0.5, 0.5, 0.5]], "relaxed_in": "optB88-vdW", "starting_structure": "a measured one from the Crystallography Open Database", "before_relaxation": {"space_group": "Pm-3m", "cell": {"a": 3.514}, "sites": [["Tm", "1a", 0, 0, 0], ["Zn", "1b", 0.5, 0.5, 0.5]]}}, "measured": ["Measured at an unlisted temperature: a = 3.514 Å (Sov. J. Contemp. Phys. 25, 24, 1990; COD 1539463). The relaxed volume is 1.2% smaller."], "notes_on_the_results": {"notes": ["Relaxed TmZn: space group Pm-3m, 2 atoms in the primitive cell, 21.43 Å³ per atom, 9.08 g/cm³", "Neighbours: Tm has 8 Zn at 3.03 Å and 6 Tm at 3.50 Å. Zn has 8 Tm at 3.03 Å [cube]. The shortest Zn–Zn distance is 3.50 Å.", "Formation energy: −0.383 eV per atom, from hcp Tm (space group P6_3/mmc) and hcp Zn (space group P6_3/mmc).", "Magnetism: no moments. No lower state came from starting with parallel or opposed spins. The first, coarse run had moments, which died in the relaxation. Tm's 4f moment is left out, since its 4f electrons are held in the core.", "Band gap (optB88-vdW): none, so it is a metal. The density of states at the Fermi level, averaged over about 0.1 eV, is 1.14 per eV per atom."]}, "run_times": {"this_calculation": ["The learned potential PET-OMat, first guess at the structure, which DFT may not use (2 atoms): 7 s on 4 vCPUs (Intel Xeon).", "VASP, optB88-vdW single point, 7 runs (light settings): from 7 s (2 atoms, 11×11×11 k-mesh) to 44 s (4 atoms, 512 k-points, spin-polarised) on 16 vCPUs, summing to 2.7 min.", "The learned potential PET-OMat, finite-difference Hessian to precondition DFT's relaxation, 3 runs (2 atoms): 8 to 10 s each on 4 vCPUs (Intel Xeon), summing to 26 s.", "VASP, optB88-vdW relaxation, 3 runs (2 atoms, 3 steps): from 28 s (2,916 k-points) to 38 s (11×11×11 k-mesh, spin-polarised) on 16 vCPUs, summing to 1.7 min.", "VASP, optB88-vdW single point with band energies (2 atoms, 11×11×11 k-mesh, bands at 118 k-points): 14 s on 16 vCPUs (Intel Xeon).", "Together these used 77 vCPU-minutes."]}}